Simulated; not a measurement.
{"formula": "Sr2CuIrO6", "space_group": "I4/m", "property": "band gap", "method": {"name": "HSE06, without phonons or spin–orbit coupling", "program": "dft", "known_error": "In our tests on 44 magnetic insulators of 3d metals, HSE06 missed the measured gap, mostly an edge of absorption, by 0.7 eV on average, and was usually too wide."}, "notes": ["Whether the gap is direct is judged in the zone of the magnetic cell, which is twice as large as the crystal's primitive cell and folds its bands.", "Spin–orbit coupling, which is left out, may change this gap.", "The remaining notes are on the crystal's structure and ground state.", "The magnetic orders were compared without spin–orbit coupling, which is strong on Ir, and can change which is lowest.", "r²SCAN can choose the wrong magnetic order, or give one to a crystal that really has none."], "caution": "Some of these results are doubtful; see the notes after them.", "values": {"band_gap_eV": 1.77, "gap_type": "indirect, but nearly direct", "least_direct_gap_eV": 1.78, "band_gap_with_spin_orbit_eV": null}, "structure": {"cell": {"a": 5.352, "c": 8.562}, "sites": [["Sr", "4d", 0, 0.5, 0.25], ["Cu", "2a", 0, 0, 0], ["Ir", "2b", 0, 0, 0.5], ["O", "4e", 0, 0, 0.2735], ["O", "8h", 0.196, 0.3059, 0]], "relaxed_in": "r²SCAN", "starting_structure": "a calculated one, made by putting other elements into a structure from the Materials Project or the Crystallography Open Database and relaxing it with the learned potential PET-OMat"}, "ground_state": {"method": "r²SCAN", "program": "dft", "energy_above_hull_meV_per_atom": 0, "band_gap_eV": 0.55, "band_gap_with_spin_orbit_eV": 0.54, "magnetic_order": "antiferromagnetic"}, "notes_on_the_results": {"notes": ["HSE06 can hold up moments and open a false gap in a compound of a 4d or 5d metal that is really a metal, as many ruthenates and molybdates are.", "HSE06 with spin–orbit coupling isn't set up here for magnets. The change that the coupling makes in r²SCAN would leave a gap of 1.75 eV, but what it does to this partly filled shell there needn't hold in HSE06.", "The remaining notes are on the crystal's structure and ground state.", "In its magnetic order, a distortion shifts atoms by up to 0.04 Å, which is averaged out in the structure that is given."]}, "run_times": {"this_property": ["HSE06 single point with band energies (20 atoms, 32 k-points, bands at 7 k-points, spin-polarised): 2.0 min on 16 vCPUs (AMD EPYC)."]}}